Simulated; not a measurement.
{"formula": "ScMg2Ru", "space_group": "P4mm", "property": "optical response and colour of a metal", "method": {"name": "r²SCAN", "program": "dft", "known_error": "In our tests on 21 metals, its reflectance near 633 nm missed the measured one by 4 percentage points in the median, but by 19 to 28 in copper, TiN and AuAl₂, and in an earlier test by 38 in VN."}, "notes": ["The spectrum is that of independent particles, without local fields or spin–orbit coupling. The free electrons' damping isn't calculated, but taken as 0.1 eV. The transitions between bands are smeared by 0.1 eV, and their lifetimes, which would smooth peaks and dips, are left out.", "A reflectance is a flat surface's at normal incidence, and the colour is that of its mirror reflection in daylight. They and ε are means over polarisations. The film is free-standing and has that mean ε, and the sunlight is AM1.5G. The sphere is far smaller than the wavelength, and a value for a range is a mean over photon energy. The dip is the lowest clear local minimum from 390 to 750 nm, and its place is only rough.", "The lowest plasmon is taken as the first energy at which ε₁ rises through zero with an ε₂ under 2, or under 5 if that zero is sharp. The strongest peak of energy loss can lie far higher. Over 8 eV ε₁ often grazes zero, so the plasmon can be many eV wide, and another zero could have counted. Its energy hasn't been tested against measurement."], "structure": {"cell": {"a": 3.251, "c": 7.356}, "sites": [["Sc", "1a", 0, 0, 0], ["Mg", "1a", 0, 0, 0.3946], ["Mg", "1b", 0.5, 0.5, 0.6768], ["Ru", "1b", 0.5, 0.5, 0.1865]], "relaxed_in": "r²SCAN", "starting_structure": "a calculated one from the Alexandria database"}, "values": {"unscreened_plasma_energy_of_free_electrons_eV": 4.37, "least_unscreened_plasma_energy_over_polarisations_eV": 4.27, "polarisation_of_plasmon_and_onset": "none, as they are those of the mean ε", "lowest_plasmon_eV": 12.49, "interband_onset_eV": null, "reflectance_percent": {"450 nm": 57, "550 nm": 47, "633 nm": 48, "650 nm": 48}, "permittivity_at_633_nm": {"ε1": 1.6, "ε2": 15}, "dip_in_reflectance": {"wavelength_nm": 570, "reflectance_percent": 46}, "interband_ε2": {"0.5 eV": 91, "0.75 eV": 39, "1 eV": 32, "1.25 eV": 24, "1.5 eV": 13, "2 eV": 14, "3 eV": 13, "5 eV": 7.8}, "colour_CIELAB": {"L*": 75, "a*": 0, "b*": -8, "C*": 8}, "sunlight_absorbed_by_an_opaque_piece_percent": 41, "daylight_through_a_10_nm_film_percent": 26, "width_of_hyperbolic_range_eV": 0.0, "absorption_of_a_small_sphere_in_water_um2_per_um3": {"400 to 700 nm": 16, "700 to 1350 nm": 7.1}, "mean_interband_ε2_from_800_to_2500_nm": 35}, "ground_state": {"method": "r²SCAN", "program": "dft", "energy_above_hull_meV_per_atom": 56, "magnetic_order": "none"}, "notes_on_the_results": {"notes": ["The free electrons' plasma energy is 4.37 eV (4.3 across c and 4.6 along c). The mean ε₁ first rises through zero at 1.79 eV, but with an ε₂ of 14 that is too damped to count as a plasmon. The lowest zero that is sharp, or has little loss, is the plasmon at 12.49 eV.", "Up to 8 eV, the mean ε₂ of the transitions between bands has local peaks of 92 at 0.5 eV and 21 at 2.5 eV. It is already over 1 at 0.3 eV, the lowest energy that is looked at, so no onset is given. A clear window, in which it stays under 1 just above the plasmon, is looked for only where the plasmon lies under 5 eV.", "At 633 nm, by axis, ε is 4.3 + 16i across c and −3.6 + 12i along c. Depending on the polarisation, it reflects 46% across c and 53% along c, a contrast of 7 points.", "Between 0.5 and 5 eV, a small sphere of it in water absorbs with its most prominent peak at 2.08 eV, where its cross-section for each volume is 13 μm² per μm³ and ε is −1.2 + 12i for the polarisation that absorbs most. By 5 eV that cross-section has risen further, to 68. The sphere's plasmon needs ε₁ near −3.5 and a small ε₂.", "From 1.59 eV to 2.13 eV, ε₁ is negative for one polarisation and positive for another, and that is the widest of several such stretches. But to count as hyperbolic it has to be larger in size than ε₂ in both, and no such range is 0.05 eV wide. Within that stretch it comes nearest at 1.97 eV, where ε is 4.3 + 16i across c and −3.4 + 12i along c."]}, "run_times": {"this_property": ["r²SCAN single point with independent-particle optics (4 atoms, 726 k-points, 363-point k-mesh for the optics, 58 bands, k·p interpolation between the k-points): 56 s on 4 vCPUs (Intel Xeon)."]}}